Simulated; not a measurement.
{"formula": "CsLi2PuBr6", "space_group": "R3", "property": "relaxed structure and formation energy", "method": {"name": "r²SCAN+rVV10", "program": "dft", "known_error": "On compounds of Pa to Cm in our tests, with or without rVV10, it missed over 50 measured formation enthalpies by 0.07 to 0.08 eV per atom and 147 volumes by 2.2% on average."}, "notes": ["DFT took every step of the relaxation. No distortion of lower symmetry was looked for, except any that an order of spins or orbitals brings, so the crystal may be unstable against one.", "The values with spin–orbit coupling rest on a further run, with no atom moved and the spins started along c. All the others leave it out. With Pa to Cm we haven't tested the coupling's effect on the formation energy against measurement, and it can differ much between functionals and between programs.", "The hull is built from a list of measured and predicted phases of these elements, in the same method. Most of those were relaxed by a learned potential and then loosely by DFT, which in a few left the potential's cell as it was.", "In our tests the cohesive energies of Th to Cm missed by up to 1 eV per atom.", "The density takes Pu's mass number as 244.", "A label such as Li1 counts that element's sites, in the structure's order.", "The formation energy is relative to bcc Cs, bcc Li, distorted δ-Pu (not its usual form, antiferromagnetic in r²SCAN+rVV10, unlike the real metal) and solid Br₂.", "Our list of phases has no other structure of this formula, so none was compared.", "A partly filled 5f shell has several states in r²SCAN, and a calculation can end in one that is up to 0.1 eV per atom above the lowest, with another gap and another ranking of the magnetic orders.", "The moments on plutonium are the spins alone, without the orbital moment, which opposes the spin and is usually as large or larger. The real moments on plutonium, and their order, may be quite different, or they may vanish. With five 5f electrons plutonium's real moment is about 1 μB at most, and with six it is zero, so a larger spin here doesn't mean a larger real moment.", "Plutonium has no stable isotope, so this crystal is radioactive.", "With spin–orbit coupling a gap in r²SCAN+rVV10 is usually too narrow, so it needn't be nearer the real one than the gap without.", "r²SCAN+rVV10 can choose the wrong magnetic order, or give one to a crystal that really has none."], "caution": "Some of these results are doubtful; see the notes after them.", "structure": {"cell": {"a": 7.334, "c": 19.552}, "sites": [["Cs", "3a", 0, 0, 0], ["Li", "3a", 0, 0, 0.2305], ["Li", "3a", 0, 0, 0.7439], ["Pu", "3a", 0, 0, 0.5469], ["Br", "9b", 0.0245, 0.327, 0.8174], ["Br", "9b", 0.1312, 0.7948, 0.3134]], "relaxed_in": "r²SCAN+rVV10", "before_relaxation": {"source": "a calculated one from the Alexandria database", "space_group": "R3", "cell": {"a": 7.481, "c": 20.577}, "sites": [["Cs", "3a", 0, 0, 0], ["Li", "3a", 0, 0, 0.2281], ["Li", "3a", 0, 0, 0.7414], ["Pu", "3a", 0, 0, 0.5359], ["Br", "9b", 0.005, 0.3195, 0.8037], ["Br", "9b", 0.1287, 0.7882, 0.2973]]}}, "values": {"formation_energy_eV_per_atom": -1.848, "energy_above_hull_meV_per_atom": 61, "cohesive_energy_eV_per_atom": 3.51, "band_gap_eV": 1.06, "gap_is_direct": true, "least_direct_gap_eV": 1.06, "density_g_per_cm3": 4.76, "volume_Å3_per_atom": 30.36, "magnetic_order": "ferromagnetic", "kind_of_order_is_decided_in_this_method": false, "net_moment_μB_per_formula_unit": 5.0, "formation_energy_with_spin_orbit_eV_per_atom": -1.834, "band_gap_with_spin_orbit_eV": 0.92, "dimensions_of_bonding": 3, "is_polar": true, "nearest_neighbours_Å": {"Li–Br": 2.7, "Pu–Br": 2.88, "Cs–Br": 3.42}, "neighbours": {"Cs": "12 Br at 3.42 to 4.25 Å", "Li1": "6 Br (3 at 2.70 and 3 at 2.85 Å) [LiBr₆ octahedron, angles 80 to 101°]", "Li2": "6 Br (3 at 2.72 and 3 at 2.84 Å) [LiBr₆ octahedron, angles 80 to 103°]", "Pu": "6 Br (3 at 2.88 and 3 at 2.92 Å)", "Br1": "2 Li at 2.72 and 2.85 Å, 1 Pu at 2.92 Å and 2 Cs at 3.79 and 4.25 Å", "Br2": "2 Li at 2.70 and 2.84 Å, 1 Pu at 2.88 Å and 2 Cs at 3.42 and 3.96 Å"}, "shortest_distances_of_other_pairs_Å": {"Li–Pu": 3.85}, "lowest_mixture_of_other_formulas": [{"formula": "LiBr", "space_group": "Fm-3m", "share_of_atoms": 0.333, "formation_energy_eV_per_atom": -1.736, "structure_is_from": "the Materials Project"}, {"formula": "CsPu2Br7", "space_group": "Pnma", "share_of_atoms": 0.333, "formation_energy_eV_per_atom": -1.999, "structure_is_by_analogy": true}, {"formula": "Cs2LiPuBr6", "space_group": "Fm-3m", "share_of_atoms": 0.333, "formation_energy_eV_per_atom": -1.993, "structure_is_by_analogy": true}], "energy_above_that_mixture_meV_per_atom": 61, "lower_form_from_a_second_start": {"space_group": "R-3", "cell": {"a": 6.982, "c": 25.837}, "sites": [["Cs", "3a", 0, 0, 0], ["Li", "6c", 0, 0, 0.1687], ["Pu", "3b", 0, 0, 0.5], ["Br", "18f", 0.0035, 0.3469, 0.4397]]}}, "notes_on_the_results": {"notes": ["Through its 6 Br, Li1 shares edges with 3 Pu, and corners with 6 Li (Li–Br–Li 137 to 168°). Through its 6 Br, Li2 shares a face with 1 Pu, and corners with 6 Li (Li–Br–Li 137 to 168°) and 3 Pu. Through its 6 Br, Pu shares a face with 1 Li, edges with 3 Li, and corners with 3 Li. That count leaves out Cs.", "Started from a learned potential's guess instead, DFT relaxes the crystal into another form, with space group R-3 and 36.36 Å³ per atom, which is 13 meV per atom lower, and which the energy above the hull doesn't count. That form is ferromagnetic, with moments of up to 4.80 μB within atomic spheres.", "Neighbours in that form: Cs has 6 Br at 3.59 Å. Li has 6 Br (3 at 2.72 and 3 at 2.81 Å) [LiBr₆ octahedron]. Pu has 6 Br at 2.87 Å [PuBr₆ octahedron, angles 87 to 93°]. Br has 2 Li at 2.72 and 2.81 Å, 1 Pu at 2.87 Å and 1 Cs at 3.59 Å.", "The other values and the later notes are of the crystal, and not of that form.", "The magnetic order is undecided, since the lowest states are too close to rank with confidence.", "A distortion to a lower symmetry strains the crystal by up to 0.4% and shifts atoms by up to 0.04 Å, which is averaged out in the structure that is given. Before that averaging, Pu has 6 Br at 2.87 to 2.94 Å.", "The band gap is direct, at the zone-boundary point k = (0, 0.5, 1). Both edges of the gap belong to the majority spin. The valence bands are as high at the zone-boundary point k = (0.5, 0, 0.5), to within 0.01 eV. r²SCAN puts the filled 5f levels of plutonium too high and the empty ones too low, so the real gap may be much wider than r²SCAN's, as it was by 1.5 to 2 eV in our tests of three dioxides. Here k is in the reciprocal axes of the conventional cell."]}, "run_times": {"relaxation_and_ground_state": ["The learned potential PET-OMat, first guess at the structure, which DFT may not use (10 atoms): 10 s on 4 vCPUs (Intel Xeon).", "r²SCAN+rVV10 single point, 4 runs (10 atoms, spin-polarised): from 23 s (4×4×4 k-mesh, light settings) to 2.2 min (25 k-points) on 4 vCPUs, summing to 5.1 min.", "r²SCAN+rVV10 single point, 22 runs (spin-polarised): from 16 s (10 atoms, 98 k-points, light settings) to 8.6 min (20 atoms, 64 k-points) on 16 vCPUs, summing to 58 min.", "r²SCAN+rVV10 relaxation, 10 runs (spin-polarised): from 82 s (10 atoms, 3×3×3 k-mesh, 6 steps) to 24 min (20 atoms, 18 k-points, 11 steps) on 16 vCPUs, summing to 2.0 h.", "r²SCAN+rVV10 single point with band energies, 3 runs (10 atoms, spin-polarised): from 93 s (3×3×3 k-mesh, bands at 15 k-points) to 3.5 min (5×5×5 k-mesh, bands at 156 k-points) on 16 vCPUs (Intel Xeon), summing to 8.5 min.", "r²SCAN+rVV10+SOC single point with band energies, 2 runs (10 atoms, 3×3×3 k-mesh): 6.0 min (bands at 15 k-points) and 17 min (with a search for the band edges over many further k-points) on 16 vCPUs (Intel Xeon).", "Together these used 56 vCPU-hours."]}}